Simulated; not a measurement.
{"formula": "TaNb2Mo5", "space_group": "I4/mmm", "property": "plasma frequency and Fermi velocity", "method": {"name": "r²SCAN", "program": "The DFT code and BoltzTraP2 26.3.1", "known_error": "In our tests on 28 metals, its plasma frequencies missed the measured ones by 13% in the median and were mostly too high, most of all in the magnets Fe and FeSn, at 1.7 and 2.6 times the measured."}, "notes": ["BoltzTraP2 interpolated the bands from 2326 irreducible k-points. The sums over the Fermi surface are at 300 K, without spin–orbit coupling. The plasma frequency is Drude's, unscreened. All electrons are taken to have one mean free path λ, which isn't calculated. Correlations that make electrons heavier are left out."], "values": {"plasma_frequency_eV": 7.5, "rms_fermi_velocity_1e5_m_per_s": 8.35, "resistivity_times_mean_free_path_1e-16_ohm_m2": 7.67, "lowest_plasma_frequency_eV": 7.0, "highest_plasma_frequency_eV": 7.74, "resistivity_times_mean_free_path_along_best_axis_1e-16_ohm_m2": 7.31, "resistivity_times_mean_free_path_along_worst_axis_1e-16_ohm_m2": 8.51}, "structure": {"cell": {"a": 4.528, "c": 12.796}, "sites": [["Ta", "2a", 0, 0, 0], ["Nb", "4e", 0, 0, 0.249], ["Mo", "2b", 0, 0, 0.5], ["Mo", "8g", 0, 0.5, 0.1237]], "relaxed_in": "r²SCAN", "starting_structure": "a calculated one from the Alexandria database"}, "ground_state": {"method": "r²SCAN", "program": "dft", "energy_above_hull_meV_per_atom": 20, "magnetic_order": "none"}, "notes_on_the_results": {"notes": ["The plasma frequency is 7.74 eV in the ab plane and 7.00 along c, with a root mean square of 7.50. On their own k-mesh, these sums have 0.51 states per eV and atom at the Fermi level.", "The resistivity times λ is 7.31 × 10⁻¹⁶ Ω m² in the ab plane and 8.51 along c, with a harmonic mean of 7.67."]}, "run_times": {"this_property": ["r²SCAN single point with band energies, 2 runs (8 atoms, 400 k-points): 12 s (bands at 65 k-points) and 15 s (bands at 153 k-points) on 4 vCPUs (AMD EPYC).", "r²SCAN single point with band energies, 8 runs (8 atoms, 400 k-points): from 10 s (bands at 338 k-points) to 21 s (bands at 1,163 k-points) on 16 vCPUs (AMD EPYC), summing to 1.9 min.", "BoltzTraP2, band interpolation and Boltzmann transport, 5 runs (8 atoms): from 13 s (7 bands, 65 irreducible k-points) to 70 s (8 bands, 2,326 irreducible k-points) on 4 vCPUs (AMD EPYC), summing to 2.4 min.", "Together these used 41 vCPU-minutes."]}}